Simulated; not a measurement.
{"material": "amorphous Sc₀.₇Zr₀.₃O₁.₆₅ on Si", "family": "amorphous insulators on silicon, germanium and other cubic channels", "design": {"channel": "Si", "host": "Sc", "guest": "Zr", "share": 0.3, "nitrogen": 0}, "what": "band alignment of amorphous Sc₀.₇Zr₀.₃O₁.₆₅ and Si(001), as the mean of 10 stacks", "method": "A stack is periodic, with two abrupt interfaces on Si(001), and has no native oxide, interlayer, hydrogen or fixed charge. The insulator has just enough extra anions to take the electrons of the faces' cut bonds. The insulator was melted and quenched between the faces by the learned potential PET-MAD, with every mass set to 25 u, under restraints that keep the channel whole, its back bonds free of anions, the anions apart and the film unpolarised. Then r²SCAN relaxed it for up to about eight steps at one k-point, with the channel's inner planes held, and lined up the two sides by the potentials at their atoms. The insulator's edges are medians over 6 cells of the glass alone, which PET-MAD quenched and r²SCAN relaxed. They are from PBE0 with 1/ε∞ of exact exchange, in one snapshot of PET-MAD's zero-point and 300 K vibrations. The channel's edges are HSE06's at r²SCAN's lattice, with the valence edge raised as spin–orbit coupling raises r²SCAN's. The code is our DFT code, but for the channel's lattice and spin–orbit shift and the glass's ε∞, which are VASP's. The optical permittivity is from r²SCAN in VASP.", "check_against_measurements": {"summary": "This method failed its check, against internal photoemission from one group on 12 channels and photoemission from seven groups on silicon. Between channels, a change in the insulator's conduction edge over the channel's valence edge was 0.68 eV off (root mean square), where 0.5 was allowed and predicting no change gives 0.70. A change of insulator was 0.69 eV off for electrons, against 0.64, and 0.87 for holes, against 0.92. Without silica, both were about twice as far off as predicting no change. Against internal photoemission, the conduction edges of insulators other than silica lay 0.5 eV too low on silicon, on average, and 0.5 eV too high on germanium. Barriers for holes were 0.7 eV too high on average, and Al₂O₃'s and HfO₂'s on silicon 0.9 to 2.3 eV too high. Nine of the alloy channels weren't compared, SiGe among them. The channel's gap, which the barrier for electrons subtracts, is unchecked, as are the density, the permittivity and the bonds.", "properties": {}}, "caveats": ["The potential feels no long-range field, and it sets where the ions near the interface end up, and so the interface's dipole. Melting eight pairs again in r²SCAN moved their mean barriers by up to 0.7 eV, and the standard errors leave that out.", "A stack has a gap if r²SCAN gives it over 0.3 eV at its one k-point. The others are averaged in, and the mean is unsound if they are the majority.", "By our own rule, a cell is partly crystallised if its cations' strongest Bragg peak is over half a perfect crystal's. Glassy ones have 0.15 to 0.4 of it, and some lie between.", "The hybrid's gaps of these glasses can miss those of real films by about 2 eV either way. Silica's is 9.9 eV against a measured 8.9 (Afanas'ev and Stesmans, 2000)."], "against_photoemission": "This very pair wasn't compared. In the check's Sc₂O₃ on Si, the insulator's conduction edge over the channel's valence edge is 0.33 eV below one group's measured value, and the barrier for holes is 0.51 eV above what follows from that group's gap of the insulator. This design may miss by another amount.", "percent_of_stacks_with_a_gap": 100.0, "channel_gap_ev": 1.117, "values": {"electron_barrier_ev": 1.398, "hole_barrier_ev": 3.311, "insulator_gap_ev": 5.825, "density_g_cm3": 4.135, "optical_permittivity": 4.194}, "standard_errors_of_sampling": {"electron_barrier_ev": 0.161, "hole_barrier_ev": 0.14, "insulator_gap_ev": 0.126, "density_g_cm3": 0.042, "optical_permittivity": 0.031}, "standard_deviation_between_stacks_ev": 0.406, "with_the_glass_edges_from": {"r2scan": {"electron_barrier_ev": 0.694, "hole_barrier_ev": 2.442}, "hse06": {"electron_barrier_ev": 1.158, "hole_barrier_ev": 3.119}, "dielectric_dependent_pbe0_at_rest": {"electron_barrier_ev": 1.489, "hole_barrier_ev": 3.44}}, "partly_crystallised_but_counted_with_the_rest": {"stacks": "1 of 10", "cells_of_the_glass": "0 of 6"}, "definitions": "The barrier for holes is the channel's valence edge less the insulator's, and that for electrons is the insulator's conduction edge less the channel's. By our own rule, the glass's valence edge passes over one filled level for every 20 anions, which in oxides usually puts it 0.2 to 0.7 eV under the highest, and with nitrogen can put it further. Its conduction edge passes over up to as many empty levels that are spread over fewer than ten atoms.", "run_times": ["r²SCAN and HSE06 on the channel's crystal in our DFT code (8 atoms): 26 s on 16 vCPUs (Intel Xeon).", "melt, quench and vibrations of the glass with PET-MAD, 6 runs (106 atoms): 1,448 to 1,593 s each on 4 vCPUs (AMD EPYC, Intel Xeon).", "r²SCAN relaxation of the glass in our DFT code, 6 runs (106 atoms): 140 to 406 s each on 16 vCPUs (AMD EPYC, Intel Xeon).", "levels of the glass in our DFT code, once with HSE06 and twice with dielectric-dependent PBE0, 6 runs (106 atoms): 230 to 471 s each on 16 vCPUs (AMD EPYC, Intel Xeon).", "melt and quench of the insulator on the channel with PET-MAD, 10 runs (218 atoms): 555 to 1,508 s each on 16 vCPUs (AMD EPYC, Intel Xeon).", "r²SCAN relaxation of the stack in our DFT code, 10 runs (218 atoms): 106 to 323 s each on 16 vCPUs (AMD EPYC, Intel Xeon)."]}